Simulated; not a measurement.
{"formula": "Nb5Rh4Ir", "space_group": "P4/mmm", "property": "electric field gradients and quadrupole couplings", "method": {"name": "r²SCAN", "program": "dft", "known_error": "These runs use's own PAW data, which differ from the ground state's."}, "notes": ["The gradients are for atoms at rest. Vzz is the tensor's principal value of largest size. A coupling is the size of eQVzz/h, for the isotope's tabulated quadrupole moment Q (Stone, IAEA, INDC(NDS)-0833, 2021). A site's number counts its element's sites in the structure's order.", "Spin–orbit coupling is left out, which can move the gradients at and beside Ir. In our tests it moved some heavy elements' by next to nothing, and Bi's in Bi₂Se₃ by over half."], "structure": {"cell": {"a": 2.853, "c": 19.25}, "sites": [["Nb", "1a", 0, 0, 0], ["Nb", "2g", 0, 0, 0.1996], ["Nb", "2g", 0, 0, 0.3998], ["Rh", "2h", 0.5, 0.5, 0.1], ["Rh", "2h", 0.5, 0.5, 0.299], ["Ir", "1d", 0.5, 0.5, 0.5]], "relaxed_in": "r²SCAN", "starting_structure": "a calculated one from the Alexandria database"}, "values": {"sites": {"Nb1": {"Vzz_1e21_V_per_m2": -1.4, "asymmetry": 0.0, "isotope": "93Nb", "quadrupole_coupling_size_MHz": 10.9, "highest_NQR_line_MHz": 1.81}, "Nb2": {"Vzz_1e21_V_per_m2": -1.44, "asymmetry": 0.0, "isotope": "93Nb", "quadrupole_coupling_size_MHz": 11.1, "highest_NQR_line_MHz": 1.85}, "Nb3": {"Vzz_1e21_V_per_m2": -1.15, "asymmetry": 0.0, "isotope": "93Nb", "quadrupole_coupling_size_MHz": 8.9, "highest_NQR_line_MHz": 1.48}, "Rh1": {"Vzz_1e21_V_per_m2": 3.61, "asymmetry": 0.0}, "Rh2": {"Vzz_1e21_V_per_m2": 4.2, "asymmetry": 0.0}, "Ir": {"Vzz_1e21_V_per_m2": 5.15, "asymmetry": 0.0, "Vzz_axis": "along c", "isotope": "191Ir", "quadrupole_coupling_size_MHz": 102, "highest_NQR_line_MHz": 50.9}}}, "ground_state": {"method": "r²SCAN", "program": "dft", "energy_above_hull_meV_per_atom": 37, "magnetic_order": "none"}, "notes_on_the_results": {"notes": ["By Löwdin's projections in the DFT code, Ir's d orbitals hold 7.89 electrons, and dxy + dx²−y² − (dxz + dyz)/2 − dz² is +0.03, with z along the axis of Vzz. These counts move charge from anions to cations, so they compare only between sites with like neighbours, and to about 0.03 electron. A positive imbalance makes Vzz more positive, but uneven p orbitals, which aren't counted, often outweigh it.", "The gradient at Ir is less sure than the known error says.", "At Nb1, Nb2, Nb3, Rh1 and Rh2, a coarser mesh of k-points may change the gradient by up to a quarter, or by 0.04 × 10²¹ V/m² where it is small."]}, "run_times": {"this_property": ["r²SCAN single point with electric field gradients (10 atoms, 2,400 k-points): 93 s on 4 vCPUs (Intel Xeon).", "r²SCAN single point with electric field gradients on a coarser k-mesh as a check (10 atoms, 1,296 k-points): 33 s on 4 vCPUs (Intel Xeon).", "r²SCAN single point (10 atoms, 576 k-points): 32 s on 4 vCPUs (Intel Xeon).", "Together these used 11 vCPU-minutes."]}}